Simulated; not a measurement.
{"material": "amorphous TiZrO₄ on InAlAs₂", "family": "amorphous insulators on silicon, germanium and other cubic channels", "design": {"channel": "InAlAs2", "host": "Ti", "guest": "Zr", "share": 0.5, "nitrogen": 0}, "what": "one periodic stack of amorphous TiZrO₄ and InAlAs₂(001), with two interfaces", "formula": "Al24In24Ti23Zr23As40O104", "method": "A stack is periodic, with two abrupt interfaces on InAlAs₂(001), and has no native oxide, interlayer, hydrogen or fixed charge. Both of the channel's faces end in Al and In. The insulator has just enough extra anions to take the electrons of the faces' cut bonds. The channel is an unstrained, ordered cell of eight atoms, and not a random alloy. The insulator was melted and quenched between the faces by the learned potential PET-MAD, with every mass set to 25 u, under restraints that keep the channel whole, its back bonds free of anions, the anions apart and the film unpolarised. Then r²SCAN relaxed it for up to about eight steps at one k-point, with the channel's inner planes held, and lined up the two sides by the potentials at their atoms. The insulator's edges are medians over 6 cells of the glass alone, which PET-MAD quenched and r²SCAN relaxed. They are from PBE0 with 1/ε∞ of exact exchange, in one snapshot of PET-MAD's zero-point and 300 K vibrations. The channel's edges are HSE06's at r²SCAN's lattice, with the valence edge raised as spin–orbit coupling raises r²SCAN's. The code is our DFT code, but for the channel's lattice and spin–orbit shift and the glass's ε∞, which are VASP's.", "check_against_measurements": {"summary": "This method failed its check, against internal photoemission from one group on 12 channels and photoemission from seven groups on silicon. Between channels, a change in the insulator's conduction edge over the channel's valence edge was 0.68 eV off (root mean square), where 0.5 was allowed and predicting no change gives 0.70. A change of insulator was 0.69 eV off for electrons, against 0.64, and 0.87 for holes, against 0.92. Without silica, both were about twice as far off as predicting no change. Against internal photoemission, the conduction edges of insulators other than silica lay 0.5 eV too low on silicon, on average, and 0.5 eV too high on germanium. Barriers for holes were 0.7 eV too high on average, and Al₂O₃'s and HfO₂'s on silicon 0.9 to 2.3 eV too high. Nine of the alloy channels weren't compared, SiGe among them. The channel's gap, which the barrier for electrons subtracts, is unchecked, as are the density, the permittivity and the bonds.", "properties": {}}, "caveats": ["The potential feels no long-range field, and it sets where the ions near the interface end up, and so the interface's dipole. Melting eight pairs again in r²SCAN moved their mean barriers by up to 0.7 eV, and the standard errors leave that out.", "A stack has a gap if r²SCAN gives it over 0.3 eV at its one k-point. The others are averaged in, and the mean is unsound if they are the majority.", "By our own rule, a cell is partly crystallised if its cations' strongest Bragg peak is over half a perfect crystal's. Glassy ones have 0.15 to 0.4 of it, and some lie between.", "The hybrid's gaps of these glasses can miss those of real films by about 2 eV either way. Silica's is 9.9 eV against a measured 8.9 (Afanas'ev and Stesmans, 2000)."], "this_stack": {"electron_barrier_ev": 0.957, "hole_barrier_ev": 2.718, "r2scan_gap_at_one_k_point_ev": 1.401}, "mean_of_all_stacks": {"electron_barrier_ev": 0.778, "hole_barrier_ev": 2.897, "percent_with_a_gap": 100.0}, "partly_crystallised": false, "strongest_bragg_peak_of_the_cations": 0.245, "mean_atom_of_the_channel_faces": {"bonds_to_insulator_anions": 2.188, "bonds_to_insulator_cations": 0.438, "bonds_along_the_face": 0.0, "share_with_under_four_bonds": 0.062}, "largest_force_left_ev_angstrom": 0.098, "quench_ps": 13.8, "structure_from_learned_potential": {"lattice_angstrom": [[11.771, 0.0, 0.0], [0.0, 11.771, 0.0], [0.0, 0.0, 31.556]], "sites_fractional": [["Al", 0.0131, 0.9759, 0.4573], ["In", 0.192, 0.2688, 0.4884], ["Al", 0.0172, 0.525, 0.4703], ["In", 0.2518, 0.7283, 0.4762], ["Al", 0.5027, 0.9984, 0.4566], ["In", 0.7141, 0.2222, 0.4646], ["Al", 0.4939, 0.5231, 0.4727], ["In", 0.7892, 0.7956, 0.4767], ["As", 0.1123, 0.3819, 0.4236], ["As", 0.3731, 0.1395, 0.4245], ["As", 0.135, 0.8556, 0.4176], ["As", 0.3887, 0.6323, 0.4203], ["As", 0.605, 0.3811, 0.4245], ["As", 0.8935, 0.1317, 0.4203], ["As", 0.629, 0.8681, 0.4172], ["As", 0.8838, 0.6368, 0.4251], ["Al", 0.0015, 0.2551, 0.3737], ["In", 0.2592, 0.0077, 0.3746], ["Al", 0.9997, 0.7468, 0.3735], ["In", 0.2532, 0.5008, 0.3748], ["Al", 0.4934, 0.247, 0.3755], ["In", 0.7555, 0.0044, 0.3733], ["Al", 0.5063, 0.7537, 0.3727], ["In", 0.7501, 0.502, 0.3772], ["As", 0.1142, 0.125, 0.3264], ["As", 0.3858, 0.375, 0.3264], ["As", 0.1142, 0.625, 0.3264], ["As", 0.3858, 0.875, 0.3264], ["As", 0.6142, 0.125, 0.3264], ["As", 0.8858, 0.375, 0.3264], ["As", 0.6142, 0.625, 0.3264], ["As", 0.8858, 0.875, 0.3264], ["Al", 0.0, 0.0, 0.2798], ["In", 0.25, 0.25, 0.2798], ["Al", 0.0, 0.5, 0.2798], ["In", 0.25, 0.75, 0.2798], ["Al", 0.5, 0.0, 0.2798], ["In", 0.75, 0.25, 0.2798], ["Al", 0.5, 0.5, 0.2798], ["In", 0.75, 0.75, 0.2798], ["As", 0.1142, 0.375, 0.2331], ["As", 0.3858, 0.125, 0.2331], ["As", 0.1142, 0.875, 0.2331], ["As", 0.3858, 0.625, 0.2331], ["As", 0.6142, 0.375, 0.2331], ["As", 0.8858, 0.125, 0.2331], ["As", 0.6142, 0.875, 0.2331], ["As", 0.8858, 0.625, 0.2331], ["Al", 0.0, 0.25, 0.1865], ["In", 0.25, 0.0, 0.1865], ["Al", 0.0, 0.75, 0.1865], ["In", 0.25, 0.5, 0.1865], ["Al", 0.5, 0.25, 0.1865], ["In", 0.75, 0.0, 0.1865], ["Al", 0.5, 0.75, 0.1865], ["In", 0.75, 0.5, 0.1865], ["As", 0.1142, 0.125, 0.1399], ["As", 0.3858, 0.375, 0.1399], ["As", 0.1142, 0.625, 0.1399], ["As", 0.3858, 0.875, 0.1399], ["As", 0.6142, 0.125, 0.1399], ["As", 0.8858, 0.375, 0.1399], ["As", 0.6142, 0.625, 0.1399], ["As", 0.8858, 0.875, 0.1399], ["Al", 0.0006, 0.9983, 0.0936], ["In", 0.2533, 0.2515, 0.0911], ["Al", 0.9977, 0.4999, 0.0945], ["In", 0.2525, 0.751, 0.0924], ["Al", 0.4977, 0.007, 0.0898], ["In", 0.7441, 0.2528, 0.0908], ["Al", 0.495, 0.5014, 0.0925], ["In", 0.7427, 0.7584, 0.0937], ["As", 0.1083, 0.3763, 0.0486], ["As", 0.3979, 0.14, 0.0381], ["As", 0.1066, 0.8645, 0.0467], ["As", 0.3944, 0.6313, 0.0444], ["As", 0.5953, 0.3745, 0.0403], ["As", 0.8942, 0.1343, 0.0476], ["As", 0.6134, 0.8825, 0.0418], ["As", 0.88, 0.6273, 0.0515], ["Al", 0.0276, 0.235, 0.9971], ["In", 0.2207, 0.0282, 0.0147], ["Al", 0.9826, 0.7332, 0.9962], ["In", 0.2334, 0.5156, 0.0062], ["Al", 0.4563, 0.3173, 0.9808], ["In", 0.7826, 0.9891, 0.0047], ["Al", 0.5294, 0.7362, 0.9936], ["In", 0.7255, 0.5269, 0.0086], ["O", 0.2466, 0.5603, 0.9338], ["O", 0.638, 0.4874, 0.8834], ["O", 0.74, 0.5886, 0.6756], ["Ti", 0.1479, 0.5312, 0.6398], ["Ti", 0.1372, 0.8874, 0.7696], ["O", 0.4157, 0.4419, 0.5076], ["Ti", 0.3538, 0.4348, 0.9115], ["Ti", 0.6217, 0.5178, 0.5531], ["O", 0.9793, 0.5026, 0.6801], ["Ti", 0.7292, 0.7787, 0.6876], ["O", 0.2383, 0.4477, 0.68], ["Zr", 0.7374, 0.2716, 0.591], ["O", 0.5949, 0.7054, 0.8686], ["O", 0.7702, 0.1747, 0.5254], ["Ti", 0.3882, 0.7916, 0.8081], ["Zr", 0.6569, 0.0267, 0.5423], ["O", 0.3643, 0.3116, 0.5992], ["O", 0.8783, 0.6073, 0.78], ["Zr", 0.2049, 0.0401, 0.5534], ["O", 0.7887, 0.1325, 0.6435], ["O", 0.094, 0.0414, 0.4968], ["O", 0.3574, 0.8532, 0.6544], ["O", 0.9373, 0.3611, 0.8485], ["Ti", 0.2832, 0.0003, 0.6513], ["O", 0.3822, 0.2747, 0.6801], ["O", 0.7038, 0.5892, 0.5924], ["O", 0.6629, 0.9826, 0.8651], ["O", 0.1232, 0.1353, 0.9827], ["Zr", 0.9357, 0.1043, 0.527], ["Zr", 0.3427, 0.7034, 0.914], ["Zr", 0.7209, 0.621, 0.9082], ["O", 0.8032, 0.0132, 0.9357], ["O", 0.2804, 0.8253, 0.7682], ["O", 0.6765, 0.9332, 0.6883], ["Ti", 0.6682, 0.8372, 0.8462], ["Zr", 0.6025, 0.3182, 0.8676], ["O", 0.8945, 0.7281, 0.5377], ["O", 0.4565, 0.8997, 0.4945], ["O", 0.4359, 0.7825, 0.9553], ["O", 0.9545, 0.3035, 0.958], ["O", 0.9736, 0.229, 0.7697], ["O", 0.5742, 0.6159, 0.5074], ["Zr", 0.27, 0.7648, 0.6015], ["O", 0.2288, 0.0893, 0.693], ["Zr", 0.0296, 0.8167, 0.6635], ["Ti", 0.9571, 0.2168, 0.8278], ["O", 0.6822, 0.1677, 0.7289], ["O", 0.0339, 0.491, 0.9038], ["O", 0.9119, 0.2174, 0.5842], ["O", 0.2632, 0.5702, 0.6027], ["O", 0.9055, 0.7051, 0.6281], ["O", 0.0032, 0.8944, 0.8915], ["O", 0.2491, 0.1188, 0.6127], ["Zr", 0.7239, 0.5461, 0.7449], ["O", 0.2698, 0.2066, 0.8012], ["O", 0.3579, 0.4001, 0.7614], ["O", 0.1632, 0.925, 0.8318], ["Ti", 0.9357, 0.0811, 0.6208], ["Zr", 0.4967, 0.0599, 0.8485], ["O", 0.7944, 0.4992, 0.949], ["Ti", 0.1264, 0.8163, 0.8699], ["Zr", 0.4991, 0.7907, 0.5384], ["Ti", 0.8702, 0.7596, 0.7681], ["O", 0.8286, 0.3971, 0.743], ["O", 0.0386, 0.136, 0.6555], ["Zr", 0.0028, 0.3942, 0.7346], ["O", 0.5984, 0.1538, 0.5802], ["Ti", 0.3657, 0.3241, 0.8115], ["O", 0.7674, 0.7969, 0.8966], ["O", 0.4766, 0.516, 0.6789], ["O", 0.1797, 0.7708, 0.9231], ["O", 0.5116, 0.8918, 0.82], ["O", 0.3089, 0.7797, 0.8584], ["Ti", 0.0244, 0.6469, 0.547], ["Zr", 0.2111, 0.2543, 0.6554], ["O", 0.1183, 0.7491, 0.5689], ["O", 0.1813, 0.3999, 0.5388], ["O", 0.6815, 0.3798, 0.5453], ["O", 0.6878, 0.8365, 0.5313], ["O", 0.6934, 0.7974, 0.6252], ["O", 0.1175, 0.3598, 0.6194], ["Zr", 0.3345, 0.4451, 0.5626], ["O", 0.3415, 0.7089, 0.5336], ["Ti", 0.8867, 0.8613, 0.925], ["Ti", 0.5422, 0.5674, 0.8374], ["O", 0.1053, 0.6321, 0.4935], ["O", 0.4522, 0.0495, 0.6489], ["Zr", 0.57, 0.6109, 0.6391], ["O", 0.6121, 0.4097, 0.7417], ["Ti", 0.7578, 0.0692, 0.6955], ["O", 0.4272, 0.5648, 0.8925], ["O", 0.4404, 0.6533, 0.8032], ["O", 0.897, 0.8604, 0.9859], ["Zr", 0.0569, 0.1084, 0.7222], ["Zr", 0.8212, 0.8237, 0.5858], ["Ti", 0.7034, 0.2996, 0.7588], ["O", 0.499, 0.5115, 0.5878], ["O", 0.0855, 0.1645, 0.8528], ["O", 0.142, 0.6817, 0.6561], ["O", 0.814, 0.9975, 0.5689], ["O", 0.8937, 0.0524, 0.7188], ["O", 0.8916, 0.9446, 0.4877], ["O", 0.9613, 0.4903, 0.5204], ["O", 0.7577, 0.2697, 0.9027], ["O", 0.5451, 0.9312, 0.5784], ["O", 0.2823, 0.1615, 0.5256], ["Zr", 0.5248, 0.8845, 0.6412], ["Zr", 0.485, 0.2151, 0.626], ["O", 0.918, 0.9211, 0.6323], ["O", 0.1097, 0.2772, 0.7094], ["Zr", 0.8837, 0.3897, 0.9139], ["O", 0.7797, 0.8313, 0.8086], ["O", 0.6201, 0.3082, 0.6361], ["O", 0.4871, 0.3401, 0.926], ["O", 0.3359, 0.0505, 0.8615], ["Ti", 0.7494, 0.1067, 0.8926], ["O", 0.6089, 0.0778, 0.483], ["O", 0.5861, 0.1522, 0.8925], ["O", 0.8873, 0.7925, 0.7085], ["O", 0.7043, 0.2896, 0.8155], ["O", 0.6562, 0.5668, 0.8012], ["O", 0.8543, 0.1165, 0.8511], ["O", 0.306, 0.9102, 0.569], ["O", 0.6391, 0.6551, 0.9713], ["O", 0.0852, 0.9143, 0.7147], ["O", 0.2967, 0.3696, 0.8656], ["O", 0.0217, 0.2525, 0.5169], ["Ti", 0.0867, 0.6205, 0.9267], ["O", 0.0776, 0.6689, 0.8603], ["O", 0.8448, 0.5651, 0.87], ["O", 0.1345, 0.0491, 0.7749], ["O", 0.0269, 0.5449, 0.5959], ["O", 0.0164, 0.7978, 0.785], ["O", 0.0368, 0.0454, 0.5747], ["O", 0.8538, 0.4142, 0.6087], ["Ti", 0.874, 0.5471, 0.6384], ["Ti", 0.2041, 0.0908, 0.8296], ["Zr", 0.0115, 0.3715, 0.5661], ["O", 0.1607, 0.9014, 0.6334], ["O", 0.9494, 0.7082, 0.9391], ["O", 0.7129, 0.7221, 0.7418], ["O", 0.0922, 0.6257, 0.987], ["O", 0.0633, 0.4688, 0.7835], ["O", 0.3275, 0.3867, 0.9728], ["Ti", 0.3805, 0.4178, 0.7041], ["O", 0.4918, 0.4188, 0.8321], ["Zr", 0.9811, 0.537, 0.8346], ["O", 0.5638, 0.7435, 0.6815], ["O", 0.4713, 0.7343, 0.6033], ["O", 0.4865, 0.2119, 0.822]]}, "structure_after_r2scan": {"lattice_angstrom": [[11.771, 0.0, 0.0], [0.0, 11.771, 0.0], [0.0, 0.0, 31.556]], "sites_fractional": [["Al", 0.0072, 0.9764, 0.4562], ["In", 0.1863, 0.2638, 0.4875], ["Al", 0.013, 0.5225, 0.4696], ["In", 0.2481, 0.7262, 0.4766], ["Al", 0.4992, 0.9934, 0.4563], ["In", 0.71, 0.2177, 0.4647], ["Al", 0.4909, 0.5212, 0.4717], ["In", 0.7846, 0.7946, 0.4759], ["As", 0.1097, 0.3795, 0.4233], ["As", 0.371, 0.1385, 0.4255], ["As", 0.1323, 0.854, 0.4184], ["As", 0.3853, 0.6324, 0.4203], ["As", 0.603, 0.3783, 0.4244], ["As", 0.8889, 0.132, 0.4202], ["As", 0.6276, 0.866, 0.4171], ["As", 0.8805, 0.6355, 0.425], ["Al", 0.9996, 0.2534, 0.3734], ["In", 0.2575, 0.0066, 0.3752], ["Al", 0.9985, 0.7453, 0.3737], ["In", 0.2516, 0.4994, 0.3749], ["Al", 0.4907, 0.2445, 0.3755], ["In", 0.7536, 0.0027, 0.373], ["Al", 0.5044, 0.7523, 0.3725], ["In", 0.7486, 0.5002, 0.377], ["As", 0.1142, 0.125, 0.3264], ["As", 0.3858, 0.375, 0.3264], ["As", 0.1142, 0.625, 0.3264], ["As", 0.3858, 0.875, 0.3264], ["As", 0.6142, 0.125, 0.3264], ["As", 0.8858, 0.375, 0.3264], ["As", 0.6142, 0.625, 0.3264], ["As", 0.8858, 0.875, 0.3264], ["Al", 0.0, 0.0, 0.2798], ["In", 0.25, 0.25, 0.2798], ["Al", 0.0, 0.5, 0.2798], ["In", 0.25, 0.75, 0.2798], ["Al", 0.5, 0.0, 0.2798], ["In", 0.75, 0.25, 0.2798], ["Al", 0.5, 0.5, 0.2798], ["In", 0.75, 0.75, 0.2798], ["As", 0.1142, 0.375, 0.2331], ["As", 0.3858, 0.125, 0.2331], ["As", 0.1142, 0.875, 0.2331], ["As", 0.3858, 0.625, 0.2331], ["As", 0.6142, 0.375, 0.2331], ["As", 0.8858, 0.125, 0.2331], ["As", 0.6142, 0.875, 0.2331], ["As", 0.8858, 0.625, 0.2331], ["Al", 0.0, 0.25, 0.1865], ["In", 0.25, 0.0, 0.1865], ["Al", 0.0, 0.75, 0.1865], ["In", 0.25, 0.5, 0.1865], ["Al", 0.5, 0.25, 0.1865], ["In", 0.75, 0.0, 0.1865], ["Al", 0.5, 0.75, 0.1865], ["In", 0.75, 0.5, 0.1865], ["As", 0.1142, 0.125, 0.1399], ["As", 0.3858, 0.375, 0.1399], ["As", 0.1142, 0.625, 0.1399], ["As", 0.3858, 0.875, 0.1399], ["As", 0.6142, 0.125, 0.1399], ["As", 0.8858, 0.375, 0.1399], ["As", 0.6142, 0.625, 0.1399], ["As", 0.8858, 0.875, 0.1399], ["Al", 0.0018, 0.9967, 0.0934], ["In", 0.2539, 0.2504, 0.0912], ["Al", 0.9981, 0.4993, 0.0944], ["In", 0.2524, 0.7508, 0.0924], ["Al", 0.4981, 0.0064, 0.0898], ["In", 0.7449, 0.2523, 0.0912], ["Al", 0.496, 0.4999, 0.0918], ["In", 0.7429, 0.758, 0.0938], ["As", 0.1072, 0.3734, 0.0482], ["As", 0.3985, 0.1397, 0.0372], ["As", 0.1063, 0.8621, 0.0456], ["As", 0.3935, 0.6304, 0.0438], ["As", 0.5945, 0.3699, 0.0393], ["As", 0.8946, 0.1327, 0.0478], ["As", 0.6123, 0.8801, 0.0413], ["As", 0.8792, 0.6262, 0.0511], ["Al", 0.029, 0.2295, 0.9975], ["In", 0.2234, 0.0245, 0.0132], ["Al", 0.9801, 0.7313, 0.9959], ["In", 0.2325, 0.5128, 0.0061], ["Al", 0.4521, 0.3097, 0.9808], ["In", 0.7816, 0.9875, 0.0049], ["Al", 0.5288, 0.7335, 0.993], ["In", 0.7253, 0.5241, 0.0082], ["O", 0.2417, 0.5547, 0.9328], ["O", 0.6381, 0.4821, 0.8826], ["O", 0.7355, 0.5798, 0.6743], ["Ti", 0.1451, 0.5266, 0.6392], ["Ti", 0.1341, 0.8802, 0.7695], ["O", 0.4197, 0.4394, 0.5086], ["Ti", 0.3514, 0.4294, 0.9112], ["Ti", 0.6124, 0.5126, 0.5522], ["O", 0.9745, 0.496, 0.6799], ["Ti", 0.721, 0.7783, 0.6878], ["O", 0.2332, 0.4432, 0.6805], ["Zr", 0.733, 0.2689, 0.5907], ["O", 0.594, 0.6995, 0.8681], ["O", 0.7661, 0.1708, 0.5253], ["Ti", 0.3841, 0.7858, 0.8089], ["Zr", 0.6524, 0.0229, 0.5425], ["O", 0.362, 0.3054, 0.599], ["O", 0.8754, 0.5994, 0.7772], ["Zr", 0.1999, 0.0366, 0.5528], ["O", 0.7837, 0.1276, 0.6439], ["O", 0.0875, 0.0389, 0.4968], ["O", 0.3537, 0.8482, 0.6527], ["O", 0.9321, 0.3562, 0.849], ["Ti", 0.2781, 0.9956, 0.6508], ["O", 0.378, 0.2715, 0.6804], ["O", 0.6943, 0.5873, 0.5905], ["O", 0.6627, 0.9802, 0.8626], ["O", 0.127, 0.134, 0.9816], ["Zr", 0.9307, 0.0995, 0.5274], ["Zr", 0.3402, 0.6988, 0.9149], ["Zr", 0.7205, 0.6185, 0.9079], ["O", 0.8002, 0.0098, 0.935], ["O", 0.2778, 0.8189, 0.7683], ["O", 0.6703, 0.9307, 0.6888], ["Ti", 0.6657, 0.8319, 0.8458], ["Zr", 0.5989, 0.3128, 0.8684], ["O", 0.8911, 0.7247, 0.5371], ["O", 0.453, 0.8906, 0.4928], ["O", 0.4363, 0.78, 0.9542], ["O", 0.9524, 0.2958, 0.9585], ["O", 0.9714, 0.2225, 0.7701], ["O", 0.5684, 0.6154, 0.5071], ["Zr", 0.267, 0.7592, 0.6004], ["O", 0.2255, 0.0845, 0.6929], ["Zr", 0.0256, 0.8122, 0.6633], ["Ti", 0.9551, 0.2124, 0.8281], ["O", 0.6753, 0.1624, 0.7292], ["O", 0.0267, 0.4884, 0.9029], ["O", 0.907, 0.2131, 0.5849], ["O", 0.2604, 0.5637, 0.6026], ["O", 0.9025, 0.6994, 0.6268], ["O", 0.0, 0.891, 0.8915], ["O", 0.2424, 0.1135, 0.6126], ["Zr", 0.7208, 0.5395, 0.7436], ["O", 0.266, 0.2013, 0.801], ["O", 0.3553, 0.3961, 0.7618], ["O", 0.1574, 0.919, 0.8312], ["Ti", 0.9318, 0.0776, 0.6212], ["Zr", 0.4932, 0.0548, 0.8487], ["O", 0.7948, 0.4955, 0.948], ["Ti", 0.1236, 0.8117, 0.8706], ["Zr", 0.4967, 0.7848, 0.5375], ["Ti", 0.8666, 0.7518, 0.7669], ["O", 0.8257, 0.3892, 0.7438], ["O", 0.0355, 0.132, 0.6557], ["Zr", 0.9992, 0.3897, 0.7349], ["O", 0.5954, 0.1495, 0.581], ["Ti", 0.3608, 0.3197, 0.8122], ["O", 0.7624, 0.7954, 0.8969], ["O", 0.4723, 0.5108, 0.6792], ["O", 0.1759, 0.7654, 0.9241], ["O", 0.5075, 0.8856, 0.8202], ["O", 0.3054, 0.7748, 0.8593], ["Ti", 0.0199, 0.6419, 0.5467], ["Zr", 0.2066, 0.249, 0.6558], ["O", 0.1147, 0.7431, 0.5689], ["O", 0.1788, 0.3951, 0.5382], ["O", 0.6758, 0.3757, 0.5451], ["O", 0.6845, 0.8331, 0.5315], ["O", 0.691, 0.7957, 0.6254], ["O", 0.114, 0.3533, 0.6192], ["Zr", 0.332, 0.4384, 0.5622], ["O", 0.3375, 0.7041, 0.5342], ["Ti", 0.8834, 0.8586, 0.925], ["Ti", 0.5409, 0.5615, 0.8375], ["O", 0.1012, 0.6289, 0.4933], ["O", 0.4476, 0.0449, 0.6483], ["Zr", 0.5659, 0.6047, 0.6387], ["O", 0.6108, 0.4029, 0.7411], ["Ti", 0.7528, 0.0661, 0.6958], ["O", 0.4249, 0.5597, 0.8938], ["O", 0.4355, 0.6472, 0.8044], ["O", 0.8952, 0.8588, 0.9854], ["Zr", 0.0531, 0.1035, 0.7225], ["Zr", 0.818, 0.8192, 0.5852], ["Ti", 0.7008, 0.2932, 0.7593], ["O", 0.4935, 0.5047, 0.5885], ["O", 0.083, 0.1587, 0.8532], ["O", 0.1368, 0.6754, 0.6561], ["O", 0.8101, 0.9939, 0.569], ["O", 0.8893, 0.048, 0.7183], ["O", 0.8867, 0.9435, 0.4871], ["O", 0.9587, 0.4861, 0.5199], ["O", 0.7538, 0.2637, 0.9029], ["O", 0.5382, 0.9266, 0.5774], ["O", 0.2773, 0.1578, 0.5252], ["Zr", 0.5199, 0.8804, 0.6401], ["Zr", 0.4828, 0.2119, 0.627], ["O", 0.9149, 0.9163, 0.6318], ["O", 0.1053, 0.272, 0.7097], ["Zr", 0.8821, 0.381, 0.915], ["O", 0.7755, 0.8231, 0.8079], ["O", 0.6175, 0.307, 0.6359], ["O", 0.4831, 0.3332, 0.9257], ["O", 0.3317, 0.044, 0.861], ["Ti", 0.7461, 0.1014, 0.8918], ["O", 0.6037, 0.0734, 0.4835], ["O", 0.5826, 0.1456, 0.8929], ["O", 0.8818, 0.7868, 0.7077], ["O", 0.6991, 0.2841, 0.8159], ["O", 0.6506, 0.5605, 0.7997], ["O", 0.8516, 0.1126, 0.8501], ["O", 0.2986, 0.9053, 0.5679], ["O", 0.6387, 0.6521, 0.9706], ["O", 0.081, 0.909, 0.7147], ["O", 0.2901, 0.3653, 0.8654], ["O", 0.0173, 0.2481, 0.5172], ["Ti", 0.0836, 0.6165, 0.927], ["O", 0.0754, 0.6653, 0.8603], ["O", 0.8402, 0.572, 0.8668], ["O", 0.1335, 0.0423, 0.7743], ["O", 0.0247, 0.5391, 0.5956], ["O", 0.0127, 0.7898, 0.7838], ["O", 0.0328, 0.0428, 0.5751], ["O", 0.849, 0.4122, 0.6074], ["Ti", 0.8711, 0.542, 0.6385], ["Ti", 0.2006, 0.0848, 0.8293], ["Zr", 0.0083, 0.3673, 0.5659], ["O", 0.1568, 0.8957, 0.6336], ["O", 0.9456, 0.705, 0.9389], ["O", 0.7083, 0.7155, 0.7411], ["O", 0.0887, 0.6224, 0.9865], ["O", 0.0602, 0.4638, 0.7836], ["O", 0.3268, 0.3851, 0.9724], ["Ti", 0.3745, 0.4143, 0.7044], ["O", 0.4868, 0.4131, 0.8334], ["Zr", 0.9782, 0.5318, 0.8354], ["O", 0.5602, 0.7387, 0.6807], ["O", 0.4693, 0.7288, 0.6026], ["O", 0.4815, 0.2062, 0.8224]]}, "definitions": "The barrier for holes is the channel's valence edge less the insulator's, and that for electrons is the insulator's conduction edge less the channel's. By our own rule, the glass's valence edge passes over one filled level for every 20 anions, which in oxides usually puts it 0.2 to 0.7 eV under the highest, and with nitrogen can put it further. Its conduction edge passes over up to as many empty levels that are spread over fewer than ten atoms.", "run_times": ["r²SCAN and HSE06 on the channel's crystal in our DFT code (8 atoms): 322 s on 16 vCPUs (Intel Xeon).", "melt, quench and vibrations of the glass with PET-MAD, 6 runs (102 atoms): 2,194 to 2,391 s each on 4 vCPUs (AMD EPYC).", "r²SCAN relaxation of the glass in our DFT code, 6 runs (102 atoms): 197 to 499 s each on 16 vCPUs (AMD EPYC, Intel Xeon).", "levels of the glass in our DFT code, once with HSE06 and twice with dielectric-dependent PBE0, 6 runs (102 atoms): 235 to 351 s each on 16 vCPUs (AMD EPYC, Intel Xeon).", "melt and quench of the insulator on the channel with PET-MAD, 10 runs (238 atoms): 1,119 to 3,636 s each on 16 vCPUs (AMD EPYC).", "r²SCAN relaxation of the stack in our DFT code, 10 runs (238 atoms): 207 to 427 s each on 16 vCPUs (AMD EPYC, Intel Xeon)."]}